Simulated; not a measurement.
{"formula": "Sr2FeReO6", "space_group": "C2/m", "property": "shifts of the vibrations at Γ with pressure", "method": {"name": "harmonic modes at Γ, from force constants by displacements in r²SCAN+U, in cells with 2% less and more volume, with the shape and atoms relaxed, in the same magnetic order", "program": "The DFT code, with our own scripts for the modes and their slopes", "known_error": "In our only test on a metal, Sb, the slope was nearly twice the measured one, while in 14 insulators without moments, half of 62 measured slopes, all under 10 cm⁻¹ per GPa, were met within 0.4."}, "notes": ["A Grüneisen parameter is −d ln ν/d ln V, and a slope is that times the frequency over the bulk modulus, both at zero pressure and 0 K.", "Under 50 cm⁻¹ neither a Grüneisen parameter nor a slope counts as a value, since a small error in the forces can change them much.", "In our tests, two codes' Grüneisen parameters differed by up to 0.15 for lines above 170 cm⁻¹, and mostly by up to 0.4 for those from 90 to 150, and none under 90 was compared. For a line near 90 cm⁻¹ that pressure softens fast, they were −5.9 and −4.4.", "The cell's angles change too, so the axes' changes needn't add up to the volume's.", "The k-points can move a metal's low modes far: in our tests a denser mesh raised one by half in one metal, and made a large imaginary one real in another.", "Wavevectors q are in the reciprocal axes of the conventional cell.", "The values leave out spin–orbit coupling.", "The remaining notes are on the crystal's structure and ground state.", "The magnetic orders were compared without spin–orbit coupling, which is strong on Re, and can change which is lowest.", "r²SCAN+U can choose the wrong magnetic order, or give one to a crystal that really has none.", "With a U, an order of the d orbitals can distort a crystal far more than it really does."], "caution": "Some of these results are doubtful; see the notes after them.", "values": {"highest_mode_slope_cm-1_per_GPa": null, "highest_mode_gruneisen_parameter": null, "least_gruneisen_parameter_of_modes_from_50_cm-1": null, "modes": [{"frequency_cm-1": 38, "symmetry": "Bg", "allowed_in": "Raman", "gruneisen_parameter": null, "slope_cm-1_per_GPa": null, "kinetic_energy_and_motion": "O 93%"}, {"frequency_cm-1": 48, "symmetry": "Bg", "allowed_in": "Raman", "gruneisen_parameter": null, "slope_cm-1_per_GPa": null, "kinetic_energy_and_motion": "O 93%"}, {"frequency_cm-1": 125, "symmetry": "Bu", "allowed_in": "infrared", "gruneisen_parameter": 3.3, "slope_cm-1_per_GPa": 2.9, "kinetic_energy_and_motion": "Sr 65%, Re 19%"}, {"frequency_cm-1": 127, "symmetry": "Bu", "allowed_in": "infrared", "gruneisen_parameter": 3.3, "slope_cm-1_per_GPa": 2.9, "kinetic_energy_and_motion": "Sr 65%, Re 20%"}, {"frequency_cm-1": 134, "symmetry": "Bg", "allowed_in": "Raman", "gruneisen_parameter": 2.4, "slope_cm-1_per_GPa": 2.3, "kinetic_energy_and_motion": "Sr 92%"}, {"frequency_cm-1": 139, "symmetry": "Bg", "allowed_in": "Raman", "gruneisen_parameter": 2.1, "slope_cm-1_per_GPa": 2.1, "kinetic_energy_and_motion": "Sr 92%"}, {"frequency_cm-1": 140, "symmetry": "Ag", "allowed_in": "Raman", "gruneisen_parameter": 2.6, "slope_cm-1_per_GPa": 2.5, "kinetic_energy_and_motion": "Sr 100%"}, {"frequency_cm-1": 152, "symmetry": "Au", "allowed_in": "infrared", "gruneisen_parameter": 2.9, "slope_cm-1_per_GPa": 3.1, "kinetic_energy_and_motion": "Sr 65%, Re 24%"}, {"frequency_cm-1": 181, "symmetry": "Ag", "allowed_in": "Raman", "gruneisen_parameter": 1.57, "slope_cm-1_per_GPa": 2.0, "kinetic_energy_and_motion": "O 100%"}, {"frequency_cm-1": 213, "symmetry": "Au", "allowed_in": "infrared", "gruneisen_parameter": 1.99, "slope_cm-1_per_GPa": 3.0, "kinetic_energy_and_motion": "Fe 85%; stretches Fe–O"}, {"frequency_cm-1": 223, "symmetry": "Bu", "allowed_in": "infrared", "gruneisen_parameter": 2.08, "slope_cm-1_per_GPa": 3.2, "kinetic_energy_and_motion": "Fe 81%"}, {"frequency_cm-1": 235, "symmetry": "Bu", "allowed_in": "infrared", "gruneisen_parameter": 1.6, "slope_cm-1_per_GPa": 2.6, "kinetic_energy_and_motion": "Fe 66%, O 31%"}, {"frequency_cm-1": 256, "symmetry": "Bu", "allowed_in": "infrared", "gruneisen_parameter": 1.14, "slope_cm-1_per_GPa": 2.0, "kinetic_energy_and_motion": "O 96%"}, {"frequency_cm-1": 280, "symmetry": "Bu", "allowed_in": "infrared", "gruneisen_parameter": 1.27, "slope_cm-1_per_GPa": 2.5, "kinetic_energy_and_motion": "O 85%"}, {"frequency_cm-1": 289, "symmetry": "Au", "allowed_in": "infrared", "gruneisen_parameter": 1.2, "slope_cm-1_per_GPa": 2.4, "kinetic_energy_and_motion": "O 98%"}, {"frequency_cm-1": 318, "symmetry": "Bu", "allowed_in": "infrared", "gruneisen_parameter": 0.45, "slope_cm-1_per_GPa": 1.0, "kinetic_energy_and_motion": "O 60%, Re 35%"}, {"frequency_cm-1": 328, "symmetry": "Au", "allowed_in": "infrared", "gruneisen_parameter": 0.6, "slope_cm-1_per_GPa": 1.4, "kinetic_energy_and_motion": "O 72%, Re 28%"}, {"frequency_cm-1": 331, "symmetry": "Bu", "allowed_in": "infrared", "gruneisen_parameter": 0.64, "slope_cm-1_per_GPa": 1.5, "kinetic_energy_and_motion": "O 63%, Re 30%"}, {"frequency_cm-1": 392, "symmetry": "Bg", "allowed_in": "Raman", "gruneisen_parameter": 0.78, "slope_cm-1_per_GPa": 2.1, "kinetic_energy_and_motion": "O 100%"}, {"frequency_cm-1": 401, "symmetry": "Bg", "allowed_in": "Raman", "gruneisen_parameter": 0.82, "slope_cm-1_per_GPa": 2.3, "kinetic_energy_and_motion": "O 100%"}, {"frequency_cm-1": 414, "symmetry": "Ag", "allowed_in": "Raman", "gruneisen_parameter": 0.48, "slope_cm-1_per_GPa": 1.4, "kinetic_energy_and_motion": "O 100%"}, {"frequency_cm-1": 527, "symmetry": "Ag", "allowed_in": "Raman", "gruneisen_parameter": 2.28, "slope_cm-1_per_GPa": 8.4, "kinetic_energy_and_motion": "O 100%; stretches Re–O and Fe–O"}, {"frequency_cm-1": 597, "symmetry": "Ag", "allowed_in": "Raman", "gruneisen_parameter": 0.9, "slope_cm-1_per_GPa": 3.8, "kinetic_energy_and_motion": "O 100%; stretches Re–O and Fe–O"}, {"frequency_cm-1": 616, "symmetry": "Bu", "allowed_in": "infrared", "gruneisen_parameter": 1.56, "slope_cm-1_per_GPa": 6.7, "kinetic_energy_and_motion": "O 96%; stretches Re–O and Fe–O"}, {"frequency_cm-1": 618, "symmetry": "Au", "allowed_in": "infrared", "gruneisen_parameter": 1.33, "slope_cm-1_per_GPa": 5.8, "kinetic_energy_and_motion": "O 96%; stretches Re–O and Fe–O"}, {"frequency_cm-1": 638, "symmetry": "Bu", "allowed_in": "infrared", "gruneisen_parameter": 1.31, "slope_cm-1_per_GPa": 5.8, "kinetic_energy_and_motion": "O 95%; stretches Re–O and Fe–O"}, {"frequency_cm-1": 741, "symmetry": "Ag", "allowed_in": "Raman", "gruneisen_parameter": null, "slope_cm-1_per_GPa": null, "kinetic_energy_and_motion": "O 100%; stretches Re–O and Fe–O"}], "bulk_modulus_GPa": 143, "percent_change_of_axes_for_1_percent_of_volume": {"a": 0.28, "b": 0.33, "c": 0.32}}, "structure": {"cell": {"a": 7.812, "b": 8.083, "c": 5.539, "beta": 134.62}, "sites": [["Sr", "4g", 0, 0.2487, 0], ["Fe", "2c", 0, 0, 0.5], ["Re", "2d", 0, 0.5, 0.5], ["O", "4h", 0, 0.2622, 0.5], ["O", "4i", 0.2148, 0, 0.4181], ["O", "4i", 0.3042, 0, 0.026]], "relaxed_in": "r²SCAN+U (U = 2.5 eV on Fe)", "starting_structure": "a calculated one from the Materials Project"}, "ground_state": {"method": "r²SCAN+U", "program": "dft", "energy_above_hull_meV_per_atom": 0, "magnetic_order": "ferrimagnetic"}, "notes_on_the_results": {"notes": ["The line at 741 cm⁻¹ moves too unevenly on the two sides to have a single slope. Squeezing and stretching give Grüneisen parameters of −3.99 and −0.29. Any other figure for such a line is the mean of the two sides', and counts as no value.", "If it's really a metal, free electrons largely hide the infrared lines.", "Its harmonic spectrum, by frozen waves, has a mode of 231i cm⁻¹ at q = (1, 0, 1/2), so the crystal may distort at 0 K, and all of this is for the undistorted structure. r²SCAN can invent an imaginary mode in a magnetic metal: in our test it gave a stable ferromagnet (hcp Co) a large one, in two programs.", "The remaining notes are on the crystal's structure and ground state.", "The crystal's relaxation began in space group I4/m with 10 atoms in the primitive cell, and didn't keep that symmetry.", "The crystal comes out as a metal with its U, which suits insulators: a U favours moments, and an order of charges or orbitals that would open a gap can be missed."]}, "run_times": {"this_property": ["r²SCAN+U relaxation in a fixed cell, 9 runs (10 atoms, 9×9×9 k-mesh, spin-polarised): from 44 s (2 steps) to 97 s (5 steps) on 16 vCPUs (AMD EPYC), summing to 10 min.", "r²SCAN+U finite-difference Γ-point phonons with their ground state, 3 runs (10 atoms, 9×9×9 k-mesh, spin-polarised): 35 to 40 min each on 16 vCPUs (Intel Xeon), summing to 1.9 h.", "Together these used 32 vCPU-hours."]}}